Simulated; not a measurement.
{"material": "amorphous SiO₂/largely crystalline HfO₂ with an oxide layer of 75% Ge and 25% Zr", "family": "dipole layers between amorphous silica and largely crystalline hafnia", "design": {"dopant": "Zr", "codopant": "Ge", "share": 75}, "added_cations_1e14_per_cm2": {"Ge": 5.44, "Zr": 1.81}, "method": "Learned potentials made this structure. NEP89 quenched the two films, and PET-MAD relaxed them, and then, with every mass set to 25 u, melted the middle of the stack at 5000 K, held it at 3200 K for 4.5 ps, cooled it to 1400 K in 9 ps and then to 100 K, and relaxed it. r²SCAN at 500 eV (PAW, Γ point, dipole correction) then relaxed it for up to 12 steps, towards 0.12 eV/Å. Atoms tagged 0 stayed where the potentials put them, and those tagged 2 moved as one body. The undoped stacks' and crystalline oxides' values were calculated beforehand in the DFT code, with the same PAW files. A threshold shift is the vacuum step of a blank, which is the same stack with a layer of HfO₂, less this stack's.", "check_against_measurements": "This method missed its check: for six elements, differences between mean shifts were 0.32 V off, where 0.25 was allowed and predicting no change gives 0.44. That supports a large change's direction, and not its size. The other quantities are unchecked. No measured shift was compared for Ge. No measured shift was compared for Zr.", "limits": "There is no silicon channel, gate metal or fixed charge, and the layer was put at the interface by hand. The potentials have no explicit long-range electrostatics. PET-MAD's energies favour large dipoles more than r²SCAN's do, so it probably exaggerates differences between layers. The slab's free faces can set its gap. The melt's height is fixed by an assumed volume for each oxide, which the added thickness mostly repeats.", "note": "This is one small glass. Its step scatters from glass to glass by 0.6 to 1.2 V, depending on the layer, so only the mean of many is a prediction. A state's shares are as the DFT code divides it among the atoms, and another division would give other shares.", "zero_of_the_shifts": "The blank only adds HfO₂ to HfO₂, which should shift nothing, yet its vacuum step lies 0.26 ± 0.05 V from that of the stack with no layer, for an unknown cause. So the zero of these shifts is unsure by about that much, and those from the blank were mostly more negative than the measured ones. This layer's mean shift is negative from the blank and positive from the stack with no layer, so the calculation doesn't show which way it moves a threshold.", "threshold_shift_of_all_cells_V": {"mean": -0.076, "standard_error": 0.07, "cells": 124, "mean_from_the_stack_with_no_layer": 0.179}, "r2SCAN": {"vacuum_step_hafnia_less_silica_eV": 0.037, "slab_gap_eV": 4.262, "highest_filled_state_shares": {"Si": 0.0, "O": 0.95, "Hf": 0.04, "Zr": 0.0, "Ge": 0.0}, "lowest_empty_state_shares": {"Si": 0.03, "O": 0.54, "Hf": 0.2, "Zr": 0.04, "Ge": 0.19}, "threshold_shift_V": -0.433, "largest_force_left_eV_per_angstrom": 0.086, "dopants": {"Ge": {"effective_coordination_number": 4.22, "oxygen_bond_angstrom": 1.78, "share_of_its_oxygens_on_Si": 0.36, "share_of_its_oxygens_on_Hf": 0.52}, "Zr": {"effective_coordination_number": 5.44, "oxygen_bond_angstrom": 2.071, "share_of_its_oxygens_on_Si": 0.42, "share_of_its_oxygens_on_Hf": 0.58}}, "Si_O_Si_bridges": 40, "oxygens_on_one_Si": 16, "O_O_bonds": 0}, "structure_from_the_learned_potentials": {"cell_angstrom": [10.5, 10.5, 30.0], "elements": "Si O O Si Si Si Si O O Si Si O Si O O O O O O Si O O Si O O O O Si O Si O Si O O O O O O Si O O O Si O Si O Si Si O Si O Si Si O O Si O O O O O O O Si O Si O O O O O O O O O O Hf O O O O O O Hf Hf O Hf Hf Hf Hf O Hf O O Hf Hf Hf O O O O O O Hf Hf O O O O O O O Hf O O Hf O O O O O Hf O Hf O O O O O O O Hf O Hf O Hf Hf O O O Hf O Hf Hf O O Zr O O Ge O Ge O O O O O Zr O O Ge Ge O Ge Ge O O O", "tags": "111001111100101010001101100110101000101010111000011100101001101101110101111211211211111112111211211121221121112122111221211122121221121121112211111111111111111111111111", "positions_angstrom": [[4.183, 1.6, 13.399], [3.196, 4.964, 10.355], [0.139, 8.237, 10.781], [3.596, 3.694, 6.531], [5.059, 10.08, 8.351], [5.426, 3.538, 15.196], [9.288, 4.871, 14.642], [9.529, 10.229, 12.222], [0.216, 2.858, 11.821], [3.058, 7.93, 13.224], [6.963, 6.134, 8.119], [6.933, 4.547, 8.409], [9.611, 9.489, 10.736], [4.485, 0.013, 5.141], [4.455, 8.742, 13.197], [4.47, 0.942, 7.655], [2.383, 4.42, 12.818], [0.477, 1.61, 7.798], [4.698, 9.013, 7.203], [1.615, 8.083, 6.99], [0.764, 5.768, 11.49], [10.267, 6.069, 9.206], [4.222, 6.594, 6.484], [6.766, 8.288, 14.411], [8.427, 3.787, 10.49], [10.227, 4.294, 7.14], [6.672, 10.283, 8.518], [4.76, 1.531, 10.423], [2.931, 6.869, 14.428], [5.058, 1.201, 6.138], [8.085, 2.061, 12.183], [3.952, 9.093, 5.74], [10.051, 0.062, 9.645], [4.401, 7.62, 5.203], [2.312, 8.982, 5.781], [0.42, 6.954, 6.918], [1.843, 8.996, 13.294], [8.428, 6.353, 7.416], [3.016, 3.699, 9.369], [5.656, 6.439, 7.227], [2.606, 1.477, 13.008], [4.059, 3.789, 8.079], [2.354, 5.534, 11.609], [3.363, 2.301, 10.102], [7.311, 3.276, 9.372], [4.502, 2.638, 5.687], [7.608, 0.792, 7.619], [0.862, 3.185, 7.615], [8.03, 2.126, 8.49], [7.482, 7.48, 10.786], [4.976, 1.497, 12.014], [10.225, 6.656, 10.684], [9.959, 5.845, 7.657], [2.048, 3.235, 6.515], [8.126, 5.945, 14.995], [10.395, 0.1, 8.052], [6.763, 6.992, 9.45], [1.39, 3.783, 9.042], [3.802, 5.15, 5.883], [4.605, 10.449, 9.896], [8.141, 8.922, 10.438], [8.996, 0.065, 7.19], [9.133, 4.37, 13.111], [6.047, 8.663, 13.033], [0.916, 9.347, 7.791], [9.122, 3.286, 11.898], [5.98, 2.501, 9.917], [6.367, 7.526, 11.925], [6.688, 1.162, 6.303], [3.027, 6.971, 11.901], [2.917, 7.122, 7.399], [9.579, 8.348, 14.319], [1.488, 3.624, 20.207], [7.486, 3.415, 17.786], [7.2, 9.423, 18.945], [6.703, 0.231, 24.859], [9.321, 4.012, 18.411], [0.23, 1.502, 14.112], [8.633, 6.007, 23.219], [5.88, 4.225, 19.882], [6.69, 10.046, 12.457], [9.897, 3.967, 22.478], [4.772, 4.928, 15.65], [8.358, 0.705, 18.883], [2.281, 4.517, 18.54], [9.31, 2.456, 19.828], [5.647, 2.768, 18.598], [2.778, 7.717, 19.669], [0.099, 2.323, 21.401], [5.231, 5.808, 23.728], [9.034, 7.54, 21.003], [5.558, 2.276, 21.906], [3.617, 7.502, 21.458], [3.543, 9.399, 23.687], [5.6, 9.826, 20.158], [10.258, 5.914, 21.935], [7.57, 7.586, 22.513], [3.945, 2.375, 20.682], [4.63, 0.568, 18.412], [3.622, 5.624, 19.704], [6.615, 4.809, 24.703], [0.224, 5.719, 14.851], [0.335, 7.508, 22.983], [5.463, 9.85, 23.669], [0.527, 2.04, 16.2], [6.284, 8.234, 21.11], [7.377, 2.674, 22.769], [6.276, 5.928, 22.002], [7.0, 0.68, 17.198], [3.719, 10.283, 20.819], [1.955, 2.47, 22.604], [0.636, 3.563, 17.678], [2.707, 0.542, 22.431], [6.029, 7.878, 23.839], [3.593, 3.063, 18.266], [10.036, 7.3, 19.129], [4.729, 8.116, 19.153], [6.348, 0.263, 22.052], [4.589, 4.094, 22.706], [9.569, 9.954, 19.841], [3.476, 6.539, 24.231], [2.832, 4.009, 21.733], [8.302, 8.139, 16.843], [2.835, 1.118, 19.258], [8.512, 9.265, 23.13], [9.856, 0.799, 22.574], [1.668, 3.302, 14.928], [8.868, 2.394, 24.808], [9.771, 5.92, 17.462], [1.804, 5.633, 22.196], [4.423, 1.285, 23.255], [5.56, 6.293, 20.144], [3.19, 9.747, 16.053], [8.145, 0.923, 23.689], [6.58, 1.439, 19.91], [10.171, 9.301, 21.79], [8.269, 4.05, 23.904], [1.398, 0.904, 20.688], [9.666, 5.407, 19.917], [4.307, 3.135, 14.05], [2.426, 7.666, 22.986], [1.422, 9.597, 22.735], [4.997, 0.034, 16.426], [2.972, 4.949, 14.796], [4.901, 0.676, 14.494], [5.457, 2.444, 16.426], [7.723, 2.118, 15.989], [1.827, 1.142, 17.481], [5.618, 8.702, 16.687], [8.008, 0.536, 12.942], [9.363, 3.567, 15.657], [0.666, 6.371, 16.456], [8.264, 0.602, 14.637], [2.197, 5.469, 16.625], [0.762, 8.056, 16.957], [9.369, 1.597, 17.303], [8.716, 6.54, 11.26], [0.265, 9.882, 14.003], [1.394, 6.417, 18.834], [6.933, 6.623, 18.681], [6.787, 8.127, 17.803], [8.214, 7.688, 15.144], [0.47, 10.366, 15.948], [1.322, 2.671, 13.223], [1.76, 9.712, 17.007], [2.249, 9.509, 18.695], [6.9, 3.408, 14.619], [0.891, 8.047, 20.508]]}, "structure_after_r2SCAN": {"cell_angstrom": [10.5, 10.5, 30.0], "elements": "Si O O Si Si Si Si O O Si Si O Si O O O O O O Si O O Si O O O O Si O Si O Si O O O O O O Si O O O Si O Si O Si Si O Si O Si Si O O Si O O O O O O O Si O Si O O O O O O O O O O Hf O O O O O O Hf Hf O Hf Hf Hf Hf O Hf O O Hf Hf Hf O O O O O O Hf Hf O O O O O O O Hf O O Hf O O O O O Hf O Hf O O O O O O O Hf O Hf O Hf Hf O O O Hf O Hf Hf O O Zr O O Ge O Ge O O O O O Zr O O Ge Ge O Ge Ge O O O", "tags": "111001111100101010001101100110101000101010111000011100101001101101110101111211211211111112111211211121221121112122111221211122121221121121112211111111111111111111111111", "positions_angstrom": [[4.051, 1.459, 13.456], [3.164, 4.833, 10.48], [0.108, 8.179, 10.808], [3.596, 3.694, 6.531], [5.059, 10.08, 8.351], [5.192, 3.326, 15.369], [9.13, 4.671, 14.816], [9.482, 10.129, 12.28], [0.092, 2.737, 11.94], [2.974, 7.751, 13.354], [6.963, 6.134, 8.119], [6.933, 4.547, 8.409], [9.59, 9.442, 10.766], [4.485, 0.013, 5.141], [4.359, 8.581, 13.254], [4.47, 0.942, 7.655], [2.226, 4.288, 12.946], [0.477, 1.61, 7.798], [4.698, 9.013, 7.203], [1.615, 8.083, 6.99], [0.689, 5.657, 11.508], [10.257, 6.049, 9.207], [4.222, 6.594, 6.484], [6.585, 8.1, 14.526], [8.347, 3.708, 10.58], [10.227, 4.294, 7.14], [6.672, 10.283, 8.518], [4.738, 1.485, 10.469], [2.882, 6.686, 14.556], [5.058, 1.201, 6.138], [7.983, 1.937, 12.264], [3.952, 9.093, 5.74], [10.031, 0.007, 9.65], [4.401, 7.62, 5.203], [2.312, 8.982, 5.781], [0.42, 6.954, 6.918], [1.744, 8.802, 13.423], [8.428, 6.353, 7.416], [3.014, 3.655, 9.388], [5.656, 6.439, 7.227], [2.493, 1.351, 13.0], [4.059, 3.789, 8.079], [2.266, 5.376, 11.72], [3.348, 2.229, 10.065], [7.281, 3.257, 9.393], [4.502, 2.638, 5.687], [7.608, 0.792, 7.619], [0.862, 3.185, 7.615], [8.03, 2.126, 8.49], [7.45, 7.447, 10.815], [4.885, 1.432, 12.072], [10.195, 6.595, 10.704], [9.959, 5.845, 7.657], [2.048, 3.235, 6.515], [7.951, 5.754, 15.113], [10.395, 0.1, 8.052], [6.75, 6.987, 9.452], [1.39, 3.783, 9.042], [3.802, 5.15, 5.883], [4.61, 10.412, 9.898], [8.105, 8.896, 10.482], [8.996, 0.065, 7.19], [9.002, 4.224, 13.255], [5.954, 8.53, 13.116], [0.916, 9.347, 7.791], [9.008, 3.181, 12.005], [5.957, 2.464, 9.952], [6.34, 7.455, 11.962], [6.688, 1.162, 6.303], [2.935, 6.807, 12.026], [2.917, 7.122, 7.399], [9.354, 8.16, 14.301], [1.167, 3.28, 20.338], [7.194, 3.083, 17.937], [6.868, 9.213, 19.102], [6.266, -0.15, 25.056], [9.044, 3.652, 18.489], [0.134, 1.251, 14.193], [8.196, 5.626, 23.416], [5.509, 4.118, 19.796], [6.603, 9.932, 12.59], [9.46, 3.586, 22.675], [4.543, 4.693, 15.875], [7.995, 0.524, 19.074], [2.005, 4.216, 18.712], [8.957, 2.209, 20.0], [5.32, 2.519, 18.729], [2.306, 7.432, 19.771], [-0.332, 1.908, 21.591], [4.793, 5.426, 23.926], [8.573, 7.143, 21.224], [5.123, 1.87, 22.125], [3.05, 7.31, 21.586], [3.106, 9.017, 23.884], [5.219, 9.509, 20.296], [9.828, 5.523, 22.152], [7.132, 7.204, 22.71], [3.612, 2.169, 20.823], [4.303, 0.303, 18.556], [3.216, 5.44, 19.828], [6.178, 4.427, 24.9], [0.051, 5.477, 15.135], [-0.102, 7.127, 23.18], [5.026, 9.468, 23.866], [0.28, 1.81, 16.307], [5.904, 7.922, 21.263], [6.94, 2.292, 22.966], [5.751, 5.618, 22.134], [6.732, 0.413, 17.304], [3.395, 10.083, 21.006], [1.518, 2.089, 22.801], [0.384, 3.341, 17.771], [2.27, 0.161, 22.628], [5.591, 7.496, 24.036], [3.273, 2.771, 18.396], [9.417, 6.836, 19.333], [4.311, 7.84, 19.326], [5.911, -0.118, 22.248], [4.152, 3.713, 22.902], [9.085, 9.871, 20.225], [3.039, 6.157, 24.428], [2.402, 3.621, 21.951], [8.117, 7.986, 16.927], [2.501, 0.866, 19.422], [8.074, 8.883, 23.327], [9.418, 0.418, 22.771], [1.478, 3.083, 15.046], [8.43, 2.013, 25.005], [9.372, 5.621, 17.593], [1.366, 5.252, 22.393], [3.986, 0.903, 23.452], [5.211, 6.085, 20.22], [2.91, 9.616, 16.183], [7.708, 0.542, 23.886], [6.218, 1.208, 20.102], [9.727, 8.927, 21.998], [7.832, 3.669, 24.101], [1.053, 0.587, 20.868], [9.31, 5.003, 20.107], [4.134, 2.971, 14.161], [1.989, 7.285, 23.184], [0.984, 9.216, 22.932], [4.719, -0.166, 16.537], [2.763, 4.782, 14.968], [4.691, 0.494, 14.572], [5.161, 2.186, 16.564], [7.481, 1.854, 16.111], [1.499, 0.899, 17.656], [5.33, 8.474, 16.834], [7.953, 0.406, 13.019], [9.129, 3.319, 15.781], [0.466, 6.089, 16.806], [8.148, 0.447, 14.726], [2.034, 5.193, 16.814], [0.653, 7.823, 16.748], [9.107, 1.434, 17.487], [8.677, 6.484, 11.257], [0.138, 9.639, 14.125], [0.924, 6.168, 18.779], [6.808, 6.536, 18.868], [6.599, 7.974, 17.867], [8.055, 7.493, 15.219], [0.172, 10.162, 16.078], [1.186, 2.48, 13.337], [1.464, 9.45, 17.115], [1.903, 9.24, 18.823], [6.68, 3.207, 14.824], [0.348, 7.709, 20.55]]}, "run_times": ["melt and quench of 2 cells with the learned potential PET-MAD, 64 runs (168 atoms): 2,061 to 5,232 s each on 4 vCPUs (AMD EPYC, Intel Xeon).", "r²SCAN relaxation, 128 runs (168 atoms): 105 to 713 s each on 16 vCPUs (AMD EPYC, Intel Xeon).", "HSE06 single point, 3 runs (168 atoms): 410 to 518 s each on 16 vCPUs (AMD EPYC)."]}